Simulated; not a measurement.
{"formula": "NdP5O14", "space_group": "P2_1/c", "property": "Bader charges", "method": {"name": "r²SCAN, with Bader's analysis of the density", "program": "our DFT code", "known_error": "In our tests on ten compounds of lanthanides with 4f in the core, our DFT code's charge on the lanthanide was 0.03 to 0.08 e higher than VASP's, and no other element's differed by more."}, "notes": ["Sites are numbered by element in the order of the structure's list, and are given only where an element's atoms differ by 0.05 e or more.", "A Bader charge is not an oxidation state: in a salt it's usually smaller, and in an alloy it also counts how the atoms share the space.", "Our own script averages the atoms' charges, and gives any maximum of the density on a bond between two like atoms of a non-metal or metalloid to those atoms.", "The remaining notes are on the crystal's structure and ground state.", "Nd is calculated as trivalent, with its 4f electrons held in the core, so their moment and levels are left out. Its PAW file is pslibrary's, regenerated with an added f projector that was set by agreement with VASP.", "The gap in r²SCAN is usually too narrow, but the 4f levels that are left out, above all Pr's and Tb's, can really lie inside a wide gap, and make the real one narrower still."], "values": {"mean_charges_e": {"Nd": 2.46, "P": 3.88, "O": -1.56}, "charges_of_unlike_sites_e": {"O1": -1.54, "O2": -1.54, "O3": -1.54, "O4": -1.6, "O5": -1.6, "O6": -1.55, "O7": -1.53, "O8": -1.59, "O9": -1.53, "O10": -1.59, "O11": -1.6, "O12": -1.6, "O13": -1.53, "O14": -1.53}, "mean_basin_volumes_Å3": {"Nd": 16.1, "P": 2.9, "O": 16.1}}, "structure": {"cell": {"a": 8.795, "b": 9.036, "c": 13.058, "beta": 90.65}, "sites": [["Nd", "4e", 0.223, 0.1907, 0.0015], ["P", "4e", 0.0101, 0.5075, 0.7047], ["P", "4e", 0.1858, 0.7462, 0.4998], ["P", "4e", 0.2525, 0.5477, 0.1647], ["P", "4e", 0.2757, 0.5519, 0.8369], ["P", "4e", 0.492, 0.0028, 0.8253], ["O", "4e", 0.0329, 0.6858, 0.9928], ["O", "4e", 0.0835, 0.1189, 0.8494], ["O", "4e", 0.0875, 0.1148, 0.1516], ["O", "4e", 0.0877, 0.5678, 0.2057], ["O", "4e", 0.1324, 0.5999, 0.7721], ["O", "4e", 0.2099, 0.5847, 0.4984], ["O", "4e", 0.2678, 0.0951, 0.3836], ["O", "4e", 0.2749, 0.6927, 0.1009], ["O", "4e", 0.2807, 0.0902, 0.6089], ["O", "4e", 0.2957, 0.684, 0.9133], ["O", "4e", 0.3605, 0.5795, 0.2578], ["O", "4e", 0.4141, 0.5816, 0.7658], ["O", "4e", 0.4169, 0.1153, 0.1261], ["O", "4e", 0.423, 0.123, 0.8854]], "relaxed_in": "r²SCAN", "starting_structure": "a measured one from the Crystallography Open Database"}, "ground_state": {"method": "r²SCAN", "program": "our DFT code", "energy_above_hull_meV_per_atom": 0, "magnetic_order_without_4f_moments": "none"}, "run_times": {"this_property": ["Our DFT code, r²SCAN single point with Bader charges (80 atoms, 36 k-points): 74 s on 16 vCPUs (AMD EPYC)."]}}